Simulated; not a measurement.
{"series": "XPS lines: the dangling bonds of one stack, in a stack of Hf₀.₅Zr₀.₅O₂/SiO₂ on Si(001)", "what_changes": "its site. The atom with the hole differs too, as each member says", "about": "These values are gathered from the members' own records, and the series may have further members that aren't given here. A pair of members is compared in the methods that have both. The methods disagree on it if two put it in opposite orders, each by more than any stated margin, and it's otherwise too close to tell if one is within that margin. Signs are counted likewise. A percentage is null where the mean size is within the margin. Agreement between methods doesn't show that they're right.", "quantities": [{"quantity": "the change that the defect makes in an atom's O 1s binding energy, in eV, with the defect in charge −1", "methods_and_checks": ["XPS binding energies by ΔSCF in VASP 6.6.1, with plane waves to 420 eV and PAW potentials, in the screened hybrid HSE06, the meta-GGA r²SCAN and the GGA PBEsol, each self-consistent. A binding energy is the total energy with one core electron taken from one atom, less the ground state's, with the atoms held. The valence electrons relax about the hole. The hole is spherical and has no spin, and the other core electrons are frozen, so there are no multiplets, spin–orbit splittings, satellites or widths. The structures were relaxed beforehand in our DFT code's HSE06. The runs have the one k-point (¼, ¼, ¼). The electron leaves the cell, and the hole's periodic images are removed by this study's own solution of Komsa and Pasquarello's model, with the layers' calculated optical permittivities. That leaves a lone hole at its nearest interface, with the thick layer on each side going on for ever, and with any layer of under 8.5 Å between them as it is. No layer has free carriers. The defect has the lowest form that a search found near its site, from starts that were built by rule or proposed by learned potentials. It's named as it was built, and its bonds show what it became. Only a few of the added and near atoms have a hole. Most near ones were picked for a bond to an added atom or for the largest change of their potential in our DFT code, so they aren't typical. Each charge has the spin that a search for lower electronic states found in our DFT code, and keeps it with the hole. Of the charges that stayed at the defect, those given are up to three that HSE06 has lowest as the Fermi level crosses the gap of Si, with the one at its top, and the neutral one of a bare O vacancy. None under −4 was tried, and those over +4 only for some impurities and added protons. The defect's own images are removed by that model too, with static permittivities, and its cell is lined up with the clean stack at the far atoms. Each binding energy is calculated as a difference from the same line in a gas, and put on an absolute scale by the measured O 1s at 539.9 eV in H₂O (as given in Huang, J. Chem. Theory Comput., 20, 7990, 2024). A shift uses no measured value. The valence edge of Si is its bulk's, at the layer's middle in the clean stack, in each functional's own bands, and a crystal's includes spin–orbit coupling. Its distance from this cell's last filled level is our DFT code's, with r²SCAN's for PBEsol. A measurement from the Fermi level is higher by that level's height over the edge. Against measurements, this study's HSE06 values (r²SCAN's at metals) were off on average by 0.32 eV (28.4%) in 55 shifts of atoms at interfaces or defects (with the right sign in 50 of the 51 of 0.3 eV or more), 0.33 eV (12.1%) in 16 shifts between layers (with the right sign in 16 of the 16 of 0.3 eV or more) and 0.42 eV (42% of a typical shift of 1 eV) in 38 lines counted from another element's or from a metal's Fermi level. Our marks are 25% with nine right signs in ten for each of the first two groups, and 0.5 eV for the third. By those, the first misses. Without GeO₂'s values, whose miss led us to change Ge's PAW file, the first group was 0.29 eV (26.6%) off, and the first misses. 49 more measured values have no calculated one. A measured peak's assignment to a bonding is itself often inferred, and some were measured on another shell, as Ga's and Ge's 3d. Of the shifts in the first two groups, O's 12 were 0.50 eV (32.1%) off. As a test of the frozen core, HSE06's shifts between gas molecules were set against all-electron ΔSCF in PySCF: O 1s was, on average over 15 shifts, 0.02 eV (1%) off. Each value is one atom's, in one small model, and atoms of one bonding differ by a few tenths of an eV in a glass. The core is frozen but for the hole."], "members": [{"member": "a dangling bond on Si, backed by three Si (built at H104), 0.2 Å into the Si from interface 1: O103, 3.4 Å from the defect's centre, with bonds to two Si", "HSE06": -0.55, "r²SCAN": -0.53, "PBEsol": -0.44}, {"member": "a dangling bond on Si, backed by three Si (built at H116), 0.4 Å into the Si from interface 4: O115, 3.5 Å from the defect's centre, with bonds to two Si", "HSE06": -0.49, "r²SCAN": -0.46, "PBEsol": -0.4}, {"member": "a dangling bond on Si, backed by two Si and one O (built at H114), 0.1 Å into the Si from interface 4: O110, 1.7 Å from the defect's centre, with bonds to two Si", "HSE06": -1.09, "r²SCAN": -1.03, "PBEsol": -0.91}], "agreement": {"margin": 0.1, "all methods": {"on_each_member's_sign": {"agree": 3, "disagree": 0}, "on_each_pair's_order": {"agree": 2, "disagree": 0, "too_close_to_tell": 1}}, "r²SCAN against HSE06": {"on_each_member's_sign": {"agree": 3, "disagree": 0}, "on_each_pair's_order": {"agree": 2, "disagree": 0, "too_close_to_tell": 1}, "mean_difference": 0.0367, "mean_absolute_difference_as_percent_of_the_mean_size": 5.2, "mean_absolute_difference_in_changes_between_members_as_percent_of_their_mean_size": 6.7}, "PBEsol against HSE06": {"on_each_member's_sign": {"agree": 3, "disagree": 0}, "on_each_pair's_order": {"agree": 2, "disagree": 0, "too_close_to_tell": 1}, "mean_difference": 0.127, "mean_absolute_difference_as_percent_of_the_mean_size": 17.8, "mean_absolute_difference_in_changes_between_members_as_percent_of_their_mean_size": 15.0}}}, {"quantity": "the change that the defect makes in an atom's Si 2p binding energy, in eV, with the defect in charge −1", "methods_and_checks": ["XPS binding energies by ΔSCF in VASP 6.6.1, with plane waves to 420 eV and PAW potentials, in the screened hybrid HSE06, the meta-GGA r²SCAN and the GGA PBEsol, each self-consistent. A binding energy is the total energy with one core electron taken from one atom, less the ground state's, with the atoms held. The valence electrons relax about the hole. The hole is spherical and has no spin, and the other core electrons are frozen, so there are no multiplets, spin–orbit splittings, satellites or widths. The structures were relaxed beforehand in our DFT code's HSE06. The runs have the one k-point (¼, ¼, ¼). The electron leaves the cell, and the hole's periodic images are removed by this study's own solution of Komsa and Pasquarello's model, with the layers' calculated optical permittivities. That leaves a lone hole at its nearest interface, with the thick layer on each side going on for ever, and with any layer of under 8.5 Å between them as it is. No layer has free carriers. The defect has the lowest form that a search found near its site, from starts that were built by rule or proposed by learned potentials. It's named as it was built, and its bonds show what it became. Only a few of the added and near atoms have a hole. Most near ones were picked for a bond to an added atom or for the largest change of their potential in our DFT code, so they aren't typical. Each charge has the spin that a search for lower electronic states found in our DFT code, and keeps it with the hole. Of the charges that stayed at the defect, those given are up to three that HSE06 has lowest as the Fermi level crosses the gap of Si, with the one at its top, and the neutral one of a bare O vacancy. None under −4 was tried, and those over +4 only for some impurities and added protons. The defect's own images are removed by that model too, with static permittivities, and its cell is lined up with the clean stack at the far atoms. Each binding energy is calculated as a difference from the same line in a gas, and put on an absolute scale by the measured Si 2p at 107.3 eV in SiH₄ (as given in Ozaki, arXiv:1607.05544, 2016). A shift uses no measured value. The valence edge of Si is its bulk's, at the layer's middle in the clean stack, in each functional's own bands, and a crystal's includes spin–orbit coupling. Its distance from this cell's last filled level is our DFT code's, with r²SCAN's for PBEsol. A measurement from the Fermi level is higher by that level's height over the edge. Against measurements, this study's HSE06 values (r²SCAN's at metals) were off on average by 0.32 eV (28.4%) in 55 shifts of atoms at interfaces or defects (with the right sign in 50 of the 51 of 0.3 eV or more), 0.33 eV (12.1%) in 16 shifts between layers (with the right sign in 16 of the 16 of 0.3 eV or more) and 0.42 eV (42% of a typical shift of 1 eV) in 38 lines counted from another element's or from a metal's Fermi level. Our marks are 25% with nine right signs in ten for each of the first two groups, and 0.5 eV for the third. By those, the first misses. Without GeO₂'s values, whose miss led us to change Ge's PAW file, the first group was 0.29 eV (26.6%) off, and the first misses. 49 more measured values have no calculated one. A measured peak's assignment to a bonding is itself often inferred, and some were measured on another shell, as Ga's and Ge's 3d. Of the shifts in the first two groups, Si's 36 were 0.20 eV (10.8%) off. As a test of the frozen core, HSE06's shifts between gas molecules were set against all-electron ΔSCF in PySCF: Si 2p was, on average over 5 shifts, 0.26 eV (12%) too large. Each value is one atom's, in one small model, and atoms of one bonding differ by a few tenths of an eV in a glass. The core is frozen but for the hole."], "members": [{"member": "a dangling bond on Si, backed by three Si (built at H104), 0.2 Å into the Si from interface 1: Si93, 0.0 Å from the defect's centre, with bonds to three Si", "HSE06": -1.5, "r²SCAN": -1.47, "PBEsol": -1.24}, {"member": "a dangling bond on Si, backed by three Si (built at H116), 0.4 Å into the Si from interface 4: Si6, 0.0 Å from the defect's centre, with bonds to three Si", "HSE06": -1.45, "r²SCAN": -1.42, "PBEsol": -1.17}, {"member": "a dangling bond on Si, backed by two Si and one O (built at H114), 0.1 Å into the Si from interface 4: Si4, 0.0 Å from the defect's centre, with bonds to two Si and one O", "HSE06": -1.63, "r²SCAN": -1.61, "PBEsol": -1.37}], "agreement": {"margin": 0.1, "all methods": {"on_each_member's_sign": {"agree": 3, "disagree": 0}, "on_each_pair's_order": {"agree": 2, "disagree": 0, "too_close_to_tell": 1}}, "r²SCAN against HSE06": {"on_each_member's_sign": {"agree": 3, "disagree": 0}, "on_each_pair's_order": {"agree": 2, "disagree": 0, "too_close_to_tell": 1}, "mean_difference": 0.0267, "mean_absolute_difference_as_percent_of_the_mean_size": 1.7, "mean_absolute_difference_in_changes_between_members_as_percent_of_their_mean_size": 5.6}, "PBEsol against HSE06": {"on_each_member's_sign": {"agree": 3, "disagree": 0}, "on_each_pair's_order": {"agree": 2, "disagree": 0, "too_close_to_tell": 1}, "mean_difference": 0.267, "mean_absolute_difference_as_percent_of_the_mean_size": 17.5, "mean_absolute_difference_in_changes_between_members_as_percent_of_their_mean_size": 11.1}}}, {"quantity": "the change that the defect makes in an atom's O 1s binding energy, in eV, with the defect in charge 0", "methods_and_checks": ["XPS binding energies by ΔSCF in VASP 6.6.1, with plane waves to 420 eV and PAW potentials, in the screened hybrid HSE06, the meta-GGA r²SCAN and the GGA PBEsol, each self-consistent. A binding energy is the total energy with one core electron taken from one atom, less the ground state's, with the atoms held. The valence electrons relax about the hole. The hole is spherical and has no spin, and the other core electrons are frozen, so there are no multiplets, spin–orbit splittings, satellites or widths. The structures were relaxed beforehand in our DFT code's HSE06. The runs have the one k-point (¼, ¼, ¼). The electron leaves the cell, and the hole's periodic images are removed by this study's own solution of Komsa and Pasquarello's model, with the layers' calculated optical permittivities. That leaves a lone hole at its nearest interface, with the thick layer on each side going on for ever, and with any layer of under 8.5 Å between them as it is. No layer has free carriers. The defect has the lowest form that a search found near its site, from starts that were built by rule or proposed by learned potentials. It's named as it was built, and its bonds show what it became. Only a few of the added and near atoms have a hole. Most near ones were picked for a bond to an added atom or for the largest change of their potential in our DFT code, so they aren't typical. Each charge has the spin that a search for lower electronic states found in our DFT code, and keeps it with the hole. Of the charges that stayed at the defect, those given are up to three that HSE06 has lowest as the Fermi level crosses the gap of Si, with the one at its top, and the neutral one of a bare O vacancy. None under −4 was tried, and those over +4 only for some impurities and added protons. The defect's own images are removed by that model too, with static permittivities, and its cell is lined up with the clean stack at the far atoms. Each binding energy is calculated as a difference from the same line in a gas, and put on an absolute scale by the measured O 1s at 539.9 eV in H₂O (as given in Huang, J. Chem. Theory Comput., 20, 7990, 2024). A shift uses no measured value. The valence edge of Si is its bulk's, at the layer's middle in the clean stack, in each functional's own bands, and a crystal's includes spin–orbit coupling. Its distance from this cell's last filled level is our DFT code's, with r²SCAN's for PBEsol. A measurement from the Fermi level is higher by that level's height over the edge. Against measurements, this study's HSE06 values (r²SCAN's at metals) were off on average by 0.32 eV (28.4%) in 55 shifts of atoms at interfaces or defects (with the right sign in 50 of the 51 of 0.3 eV or more), 0.33 eV (12.1%) in 16 shifts between layers (with the right sign in 16 of the 16 of 0.3 eV or more) and 0.42 eV (42% of a typical shift of 1 eV) in 38 lines counted from another element's or from a metal's Fermi level. Our marks are 25% with nine right signs in ten for each of the first two groups, and 0.5 eV for the third. By those, the first misses. Without GeO₂'s values, whose miss led us to change Ge's PAW file, the first group was 0.29 eV (26.6%) off, and the first misses. 49 more measured values have no calculated one. A measured peak's assignment to a bonding is itself often inferred, and some were measured on another shell, as Ga's and Ge's 3d. Of the shifts in the first two groups, O's 12 were 0.50 eV (32.1%) off. As a test of the frozen core, HSE06's shifts between gas molecules were set against all-electron ΔSCF in PySCF: O 1s was, on average over 15 shifts, 0.02 eV (1%) off. Each value is one atom's, in one small model, and atoms of one bonding differ by a few tenths of an eV in a glass. The core is frozen but for the hole."], "members": [{"member": "a dangling bond on Si, backed by three Si (built at H104), 0.6 Å into the Si from interface 1: O103, 3.4 Å from the defect's centre, with bonds to two Si", "HSE06": -0.01, "r²SCAN": -0.02, "PBEsol": -0.07}, {"member": "a dangling bond on Si, backed by three Si (built at H116), 0.7 Å into the Si from interface 4: O115, 3.5 Å from the defect's centre, with bonds to two Si", "HSE06": -0.04, "r²SCAN": -0.04}, {"member": "a dangling bond on Si, backed by two Si and one O (built at H102), 0.6 Å into the Si from interface 1: O97, 1.7 Å from the defect's centre, with bonds to two Si", "HSE06": -0.12, "r²SCAN": -0.12, "PBEsol": -0.12}, {"member": "a dangling bond on Si, backed by two Si and one O (built at H114), 0.5 Å into the Si from interface 4: O110, 1.6 Å from the defect's centre, with bonds to two Si", "HSE06": -0.08, "r²SCAN": -0.08}], "agreement": {"margin": 0.1, "all methods": {"on_each_member's_sign": {"agree": 1, "disagree": 0, "too_close_to_tell": 3}, "on_each_pair's_order": {"agree": 0, "disagree": 0, "too_close_to_tell": 6}}, "r²SCAN against HSE06": {"on_each_member's_sign": {"agree": 1, "disagree": 0, "too_close_to_tell": 3}, "on_each_pair's_order": {"agree": 0, "disagree": 0, "too_close_to_tell": 6}, "mean_difference": -0.0025, "mean_absolute_difference_as_percent_of_the_mean_size": null, "mean_absolute_difference_in_changes_between_members_as_percent_of_their_mean_size": null}, "PBEsol against HSE06": {"on_each_member's_sign": {"agree": 1, "disagree": 0, "too_close_to_tell": 1}, "on_each_pair's_order": {"agree": 0, "disagree": 0, "too_close_to_tell": 1}, "mean_difference": -0.03, "mean_absolute_difference_as_percent_of_the_mean_size": null, "mean_absolute_difference_in_changes_between_members_as_percent_of_their_mean_size": 54.5}}}]}